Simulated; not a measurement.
{"formula": "C12H20Cl2PdS2", "space_group": "P-1", "property": "Bader charges", "method": {"name": "r²SCAN+rVV10, with Bader's analysis of the density", "program": "our DFT code", "known_error": "In our tests on over 100 crystals, our DFT code's and VASP's mean charges of an element differed by 0.01 e in the median, and by about 0.3 e at most, in perchlorates, where our DFT code's match a calculation with all the electrons."}, "notes": ["Sites are numbered by element in the order of the structure's list, and are given only where an element's atoms differ by 0.05 e or more.", "A Bader charge is not an oxidation state: in a salt it's usually smaller, and in an alloy it also counts how the atoms share the space.", "Our own script averages the atoms' charges, and gives any maximum of the density on a bond between two like atoms of a non-metal or metalloid to those atoms.", "The remaining notes are on the crystal's structure and ground state.", "In a crystal of molecules, the gap in r²SCAN+rVV10 was typically 35 to 45% narrower than by G₀W₀ in our tests."], "structure": {"cell": {"a": 6.088, "b": 6.653, "c": 17.728, "alpha": 83.38, "beta": 80.08, "gamma": 81.72}, "sites": [["Pd", "1a", 0, 0, 0], ["Pd", "1h", 0.5, 0.5, 0.5], ["C", "2i", 0.035, 0.7668, 0.4343], ["C", "2i", 0.0285, 0.7731, 0.8328], ["C", "2i", 0.0859, 0.5581, 0.806], ["C", "2i", 0.1016, 0.5961, 0.379], ["C", "2i", 0.1997, 0.0164, 0.3314], ["C", "2i", 0.2134, 0.9119, 0.4122], ["C", "2i", 0.2355, 0.8854, 0.8117], ["C", "2i", 0.2566, 0.4426, 0.8569], ["C", "2i", 0.2675, 0.8444, 0.2763], ["C", "2i", 0.2959, 0.5965, 0.9092], ["C", "2i", 0.3178, 0.6473, 0.3274], ["C", "2i", 0.4102, 0.7693, 0.8609], ["H", "2i", 0.028, 0.409, 0.6562], ["H", "2i", 0.0639, 0.5195, 0.1862], ["H", "2i", 0.0328, 0.7039, 0.4939], ["H", "2i", 0.0285, 0.0918, 0.3301], ["H", "2i", 0.1264, 0.1413, 0.1819], ["H", "2i", 0.1297, 0.1484, 0.5713], ["H", "2i", 0.1304, 0.4462, 0.4102], ["H", "2i", 0.1334, 0.8267, 0.2448], ["H", "2i", 0.1567, 0.5703, 0.7448], ["H", "2i", 0.189, 0.3115, 0.891], ["H", "2i", 0.1924, 0.0438, 0.8251], ["H", "2i", 0.2243, 1.0124, 0.4551], ["H", "2i", 0.2959, 0.8849, 0.7498], ["H", "2i", 0.3136, 0.1328, 0.3175], ["H", "2i", 0.3711, 0.5304, 0.9591], ["H", "2i", 0.4164, 0.5208, 0.2983], ["H", "2i", 0.4173, 0.387, 0.8236], ["H", "2i", 0.4132, 0.8756, 0.2336], ["H", "2i", 0.4606, 0.8698, 0.8976], ["H", "2i", 0.4382, 0.2976, 0.1749], ["S", "2i", 0.0046, 0.7144, 0.9379], ["S", "2i", 0.4769, 0.7367, 0.3943], ["Cl", "2i", 0.2651, 0.8265, 0.0716], ["Cl", "2i", 0.3818, 0.751, 0.5838]], "relaxed_in": "r²SCAN+rVV10", "starting_structure": "a measured one from the Crystallography Open Database"}, "values": {"mean_charges_e": {"Pd": 0.52, "C": -0.02, "H": 0.04, "S": 0.04, "Cl": -0.56}, "charges_of_unlike_sites_e": {"C1": 0.0, "C2": -0.06, "C3": -0.01, "C4": 0.01, "C5": 0.0, "C6": -0.06, "C7": 0.0, "C8": 0.0, "C9": 0.0, "C10": -0.06, "C11": -0.07, "C12": 0.0, "H1": 0.02, "H2": 0.03, "H3": 0.02, "H4": 0.04, "H5": 0.07, "H6": 0.04, "H7": 0.03, "H8": 0.03, "H9": 0.02, "H10": 0.04, "H11": 0.02, "H12": 0.09, "H13": 0.02, "H14": 0.02, "H15": 0.09, "H16": 0.06, "H17": 0.02, "H18": 0.02, "H19": 0.06, "H20": 0.0}, "mean_basin_volumes_Å3": {"Pd": 19.3, "C": 8.3, "H": 6.3, "S": 20.7, "Cl": 30.8}}, "ground_state": {"method": "r²SCAN+rVV10", "program": "our DFT code", "energy_above_hull_meV_per_atom": 63, "magnetic_order": "none"}, "notes_on_the_results": {"notes": ["The remaining notes are on the crystal's structure and ground state.", "Its volume ends 6% smaller than in the measured structure from which it began. The calculation leaves out thermal and zero-point expansion."]}, "run_times": {"this_property": ["Our DFT code, r²SCAN+rVV10 single point with Bader charges (74 atoms, 60 k-points): 91 s on 16 vCPUs (Intel Xeon)."]}}